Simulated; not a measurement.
{"formula": "TaNb2Fe8Al", "space_group": "P3m1", "property": "relaxed structure and formation energy", "method": {"name": "r²SCAN", "program": "dft", "known_error": "On magnetic metals in our tests, it missed measured formation enthalpies by 0.08 eV per atom and volumes by 2% on average. Its competing phases and elements may have used any of our builds. Put on one zero, their energies agreed within 0.13 meV per atom in nine of ten, but about one magnetic run in fifty ended in another state."}, "notes": ["A learned potential took the relaxation's first steps, and DFT finished it. No distortion of lower symmetry was looked for, except any that an order of spins or orbitals brings, so the crystal may be unstable against one.", "The values with spin–orbit coupling rest on a further run, with no atom moved and the spins started along c. All the others leave it out.", "The hull is built from a list of measured and predicted phases of these elements, in the same method. Most of those were relaxed by a learned potential and then loosely by DFT, which in a few left the potential's cell as it was.", "In our tests the cohesive energies of 22 transition metals missed by 0.4 eV per atom on average, and a compound carries its elements' errors in proportion.", "The states at the Fermi level are averaged over about 0.1 eV.", "A label such as Nb1 counts that element's sites, in the structure's order.", "Our list of phases has no other structure of this formula, so none was compared.", "r²SCAN puts the magnetic metals Cr, Fe and Co too low in energy beside many of their compounds, so one that has been made can seem unstable, most of all where that element is among its competing phases. In our tests, the formation energies of CoSb, Co₂P, Zr₂Co, HfCo₂, FeGe, FeSi and Cr₃Si lay about 0.1 to 0.2 eV per atom above measured ones, but those of Pt's alloys with Cr or Fe (CrPt₃, FePt, FePt₃ and Fe₃Pt) lay about as far below.", "r²SCAN can give a metal moments that are too large, or that the real one lacks, and can choose the wrong order."], "values": {"formation_energy_eV_per_atom": -0.083, "energy_above_hull_meV_per_atom": 40, "cohesive_energy_eV_per_atom": 5.23, "band_gap_eV": 0.0, "states_at_fermi_level_per_eV_per_atom": 0.71, "unenhanced_sommerfeld_coefficient_mJ_per_K2_per_mol_of_atoms": 1.68, "density_g_per_cm3": 8.73, "volume_Å3_per_atom": 13.32, "magnetic_order": "ferrimagnetic", "kind_of_order_is_decided_in_this_method": true, "net_moment_μB_per_formula_unit": 15.92, "formation_energy_with_spin_orbit_eV_per_atom": -0.085, "band_gap_with_spin_orbit_eV": 0.0, "states_at_fermi_level_with_spin_orbit_per_eV_per_atom": 0.71, "dimensions_of_bonding": 3, "is_polar": true, "nearest_neighbours_Å": {"Fe–Fe": 2.38, "Nb–Fe": 2.78, "Fe–Al": 2.8, "Ta–Fe": 2.8}, "neighbours": {"Ta": "12 Fe (3 at 2.80, 3 at 2.83 and 6 at 2.85 Å) and 4 Nb (3 at 2.96 and 1 at 3.02 Å)", "Nb1": "12 Fe (3 at 2.78, 3 at 2.83 and 6 at 2.86 Å), 3 Al at 2.94 Å and 1 Ta at 3.02 Å", "Nb2": "12 Fe (6 at 2.83 and 6 at 2.84 Å), 1 Al at 2.95 Å and 3 Ta at 2.96 Å", "Fe1": "6 Fe (3 at 2.41 and 3 at 2.43 Å), 3 Nb at 2.83 Å and 3 Al at 2.83 Å [icosahedron]", "Fe2": "6 Fe (3 at 2.42 and 3 at 2.43 Å), 3 Ta at 2.83 Å and 3 Nb at 2.84 Å [icosahedron]", "Fe3": "6 Fe at 2.38 to 2.46 Å, 1 Al at 2.80 Å, 3 Nb (1 at 2.84 and 2 at 2.86 Å) and 2 Ta at 2.85 Å [icosahedron]", "Fe4": "6 Fe at 2.40 to 2.44 Å, 3 Nb (1 at 2.78 and 2 at 2.83 Å), 1 Ta at 2.80 Å and 2 Al at 2.84 Å [icosahedron]", "Al": "12 Fe (3 at 2.80, 3 at 2.83 and 6 at 2.84 Å) and 4 Nb (3 at 2.94 and 1 at 2.95 Å)"}, "lowest_mixture_of_other_formulas": [{"formula": "TaFe5", "space_group": "F-43m", "share_of_atoms": 0.5, "formation_energy_eV_per_atom": -0.043, "structure_is_from": "Alexandria"}, {"formula": "Nb2Fe3Al", "space_group": "P6_3/mmc", "share_of_atoms": 0.5, "formation_energy_eV_per_atom": -0.202, "structure_is_from": "Alexandria"}], "energy_above_that_mixture_meV_per_atom": 40}, "structure": {"cell": {"a": 4.843, "c": 7.867}, "sites": [["Ta", "1a", 0, 0, 0], ["Nb", "1a", 0, 0, 0.3835], ["Nb", "1b", "1/3", "2/3", 0.8757], ["Fe", "1c", "2/3", "1/3", 0.4417], ["Fe", "1c", "2/3", "1/3", 0.9417], ["Fe", "3d", 0.4971, 0.5029, 0.191], ["Fe", "3d", 0.8349, 0.1651, 0.6903], ["Al", "1b", "1/3", "2/3", 0.5005]], "relaxed_in": "r²SCAN", "before_relaxation": {"source": "a calculated one, made by putting other elements into a structure from the Materials Project or the Crystallography Open Database and relaxing it with the learned potential PET-OMat", "space_group": "P3m1", "cell": {"a": 4.767, "c": 7.851}, "sites": [["Ta", "1a", 0, 0, 0], ["Nb", "1a", 0, 0, 0.3758], ["Nb", "1b", "1/3", "2/3", 0.8584], ["Fe", "1c", "2/3", "1/3", 0.4325], ["Fe", "1c", "2/3", "1/3", 0.9385], ["Fe", "3d", 0.4965, 0.5035, 0.1836], ["Fe", "3d", 0.8349, 0.1651, 0.6836], ["Al", "1b", "1/3", "2/3", 0.4918]]}}, "notes_on_the_results": {"notes": ["The formation energy is relative to bcc Ta, bcc Nb, ferromagnetic bcc Fe and fcc Al."]}, "run_times": {"relaxation_and_ground_state": ["The learned potential PET-OMat, first guess at the structure, which DFT may not use (12 atoms): 10 s on 4 vCPUs (AMD EPYC).", "r²SCAN single point, 3 runs (12 atoms, spin-polarised): from 37 s (75 k-points) to 60 s (243 k-points, light settings) on 4 vCPUs (AMD EPYC), summing to 2.6 min.", "r²SCAN relaxation, 4 runs (spin-polarised): from 23 s (12 atoms, 288 k-points, 6 steps) to 63 s (12 atoms, 288 k-points, 5 steps) on 16 vCPUs, summing to 2.7 min.", "r²SCAN single point, 14 runs (12 atoms, light settings): from 14 s (288 k-points, spin-polarised) to 34 s (240 k-points, spin-polarised) on 4 vCPUs (AMD EPYC), summing to 5.8 min.", "r²SCAN single point, 18 runs (spin-polarised): from 14 s (24 atoms, 144 k-points, light settings) to 2.4 min (12 atoms, 243 k-points, light settings) on 16 vCPUs, summing to 9.6 min.", "r²SCAN single point with band energies (12 atoms, 800 k-points, bands at 190 k-points, spin-polarised): 47 s on 16 vCPUs (AMD EPYC).", "r²SCAN single point with density of states (12 atoms, 144 k-points, 1,152-point k-mesh for the density of states, spin-polarised): 26 s on 16 vCPUs (AMD EPYC).", "r²SCAN+SOC single point with density of states (12 atoms, 144 k-points, 1,152-point k-mesh for the density of states): 69 s on 16 vCPUs (AMD EPYC).", "Together these used 4.5 vCPU-hours."]}}